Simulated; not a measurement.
{"material": "amorphous Sb₁₈Ga₁₃Te₄₅.₅Se₂₃.₅", "family": "chalcogenide glasses", "design": {"Ge": 0, "As": 0, "Sb": 18, "Si": 0, "Ga": 13, "chalcogens": {"Te": 66, "Se": 34}}, "nominal_atomic_percent": {"Sb": 18, "Ga": 13, "Te": 45.54, "Se": 23.46}, "method": "One small cell of this glass, which a learned potential quenched from the melt. r²SCAN-D3 in the DFT code relaxed the atoms without spin, in a cell whose volume the potential had set, and HSE06 was run on the result. A gap lies between a cell's highest filled and lowest empty levels at Γ. The gap without tail states leaves about four orbitals per hundred atoms out of each band. The formation energy is from the elements' crystals, with no correction. The quench is many orders of magnitude faster than any real melt's, and the glass has no hydrogen or pores, so a deposited film may be denser or lighter. This composition may crystallise or unmix when it is really melted. In tests r²SCAN-D3 lowered the potential's resting cells by 20 to 75 meV/atom, so the potential's structures are approximate. No glass with Sb and without Ge was compared with measurements. In such selenides this potential has given Sb four Se at 2.72 Å, where measured Ge–Ga–Sb–Se glasses have three at 2.58 Å, so this network may be its artefact.", "check_against_measurements": "None of these values has been checked against measurements.", "atoms_in_the_cell": {"Ga": 10, "Sb": 14, "Se": 19, "Te": 36}, "shows_crystalline_order": false, "formation_energy_ev_per_atom": -0.149, "r2scan_gap_ev": 0.577, "r2scan_gap_without_tail_states_ev": 0.99, "hse06_gap_ev": 0.852, "hse06_gap_without_tail_states_ev": 1.341, "relaxation": {"converged": true, "steps": 14, "energy_change_ev": -2.857, "largest_force_left_ev_per_angstrom": 0.061}, "structure_from_the_learned_potential": {"cubic_cell_side_angstrom": 13.694, "positions_angstrom": {"Ga": [[3.789, 7.154, 0.47], [5.742, 9.512, 5.619], [6.344, 10.721, 8.567], [6.376, 12.045, 2.667], [3.603, 6.181, 11.321], [6.906, 1.711, 1.087], [0.849, 13.071, 4.389], [7.083, 5.914, 1.22], [9.291, 13.688, 12.684], [10.64, 10.898, 12.326]], "Sb": [[12.826, 12.863, 7.387], [2.066, 10.024, 10.466], [4.222, 12.997, 5.525], [13.498, 6.092, 5.27], [8.001, 0.393, 8.745], [13.182, 6.135, 1.405], [3.278, 6.41, 7.599], [10.033, 3.787, 10.396], [12.121, 12.343, 1.627], [9.787, 9.909, 8.524], [2.783, 13.674, 9.337], [2.087, 2.775, 5.939], [9.924, 3.92, 0.744], [7.259, 6.721, 7.628]], "Se": [[1.995, 7.429, 10.002], [7.656, 9.203, 9.91], [1.583, 12.119, 6.52], [8.355, 11.5, 12.585], [6.006, 12.732, 9.771], [2.734, 5.199, 13.299], [11.491, 9.958, 0.743], [10.04, 12.556, 9.118], [11.514, 9.539, 10.536], [8.32, 7.734, 0.13], [5.132, 7.938, 12.203], [0.379, 11.266, 2.924], [8.175, 1.521, 11.13], [4.405, 9.654, 7.634], [9.256, 1.041, 1.228], [8.682, 5.002, 2.779], [6.777, 7.452, 5.096], [5.202, 6.83, 2.314], [11.597, 13.153, 12.222]], "Te": [[12.161, 3.713, 2.49], [7.739, 11.158, 6.34], [4.214, 1.648, 7.495], [12.549, 0.877, 5.114], [1.921, 13.436, 13.084], [12.03, 7.685, 3.453], [6.103, 2.55, 3.427], [3.342, 1.588, 11.597], [7.159, 3.968, 6.73], [5.583, 13.261, 0.52], [6.586, 3.871, 13.3], [2.874, 0.769, 3.476], [12.242, 2.705, 12.201], [10.464, 6.572, 13.168], [1.99, 8.952, 1.111], [4.358, 10.55, 3.603], [1.617, 8.229, 5.904], [10.803, 2.391, 8.016], [4.856, 4.474, 9.777], [11.781, 5.959, 9.615], [6.977, 0.201, 4.598], [10.214, 12.026, 3.795], [8.435, 10.453, 2.428], [7.353, 5.549, 10.519], [1.22, 4.535, 8.051], [0.257, 1.22, 9.141], [10.045, 7.011, 7.317], [0.321, 9.284, 12.612], [13.458, 8.918, 7.913], [1.68, 5.394, 3.288], [0.447, 1.578, 0.847], [9.725, 3.702, 5.808], [4.012, 4.769, 5.183], [13.602, 5.029, 11.696], [4.336, 10.442, 12.087], [11.847, 10.289, 6.014]]}}, "structure_relaxed_by_dft": {"cubic_cell_side_angstrom": 13.694, "positions_angstrom": {"Ga": [[3.672, 6.937, 0.66], [5.964, 9.49, 5.47], [6.345, 10.619, 8.433], [6.75, 12.239, 2.462], [3.587, 6.267, 11.3], [6.871, 1.823, 1.212], [1.058, 13.18, 4.047], [7.103, 6.06, 1.486], [9.23, 0.026, 12.588], [10.448, 10.959, 12.305]], "Sb": [[13.076, 12.598, 7.054], [1.717, 9.932, 10.889], [4.454, 12.844, 5.368], [13.39, 5.947, 5.383], [7.923, 0.256, 8.572], [12.688, 6.363, 0.95], [3.335, 6.295, 7.555], [9.445, 3.663, 10.735], [11.973, 13.014, 1.487], [9.905, 10.06, 8.635], [2.938, 13.295, 9.28], [2.171, 2.564, 6.326], [9.69, 3.948, 0.631], [7.041, 6.788, 7.599]], "Se": [[1.929, 7.492, 10.011], [7.744, 9.262, 9.828], [1.659, 11.84, 6.01], [8.196, 11.608, 12.404], [5.999, 12.611, 9.709], [3.032, 4.963, 13.185], [10.986, 10.443, 1.06], [10.206, 12.789, 8.954], [11.462, 9.477, 10.723], [8.171, 7.914, 0.349], [5.046, 7.92, 12.426], [0.495, 11.825, 2.156], [7.896, 1.495, 10.987], [4.452, 9.639, 7.373], [9.225, 1.098, 1.084], [8.924, 5.152, 2.78], [6.989, 7.395, 5.047], [5.072, 6.625, 2.532], [11.596, 13.131, 12.206]], "Te": [[12.25, 3.943, 2.38], [7.885, 11.134, 6.314], [4.391, 1.356, 7.615], [12.644, 0.876, 5.01], [1.964, 13.424, 13.314], [11.645, 7.573, 3.835], [6.556, 2.661, 3.608], [3.273, 1.335, 11.453], [6.968, 3.957, 7.07], [5.589, 13.415, 0.509], [6.793, 3.999, 13.428], [3.172, 0.976, 3.639], [12.434, 2.589, 12.233], [10.229, 6.727, 13.093], [2.052, 8.784, 1.483], [4.848, 10.588, 3.35], [1.662, 7.957, 5.739], [10.849, 2.973, 8.283], [5.062, 4.588, 9.825], [11.154, 5.994, 9.307], [7.12, 0.188, 4.673], [10.547, 12.591, 4.069], [8.9, 10.561, 2.669], [7.575, 5.764, 10.455], [1.536, 4.386, 8.564], [0.318, 0.672, 9.017], [9.857, 7.005, 7.178], [0.226, 9.082, 13.165], [13.448, 8.844, 7.549], [1.296, 4.53, 3.533], [0.43, 1.82, 0.656], [9.485, 3.605, 5.975], [3.82, 4.587, 5.185], [13.231, 5.204, 12.024], [4.26, 10.303, 11.968], [11.969, 9.994, 5.384]]}}, "run_times": ["a learned potential's quench at 0.5 K/ps in LAMMPS, 4 melts to a run, 4 runs (400 to 401 atoms): 7,605 to 7,647 s each on 4 vCPUs (AMD EPYC).", "a learned potential's quench of 6 small cells in LAMMPS (79 atoms): 231 s on 4 vCPUs (AMD EPYC).", "r²SCAN-D3 relaxation, 6 runs (78 to 82 atoms): 176 to 790 s each on 16 vCPUs (AMD EPYC, Intel Xeon).", "r²SCAN-D3 single point, 6 runs (78 to 82 atoms): 9 to 32 s each on 16 vCPUs (AMD EPYC, Intel Xeon).", "HSE06 single point, 6 runs (78 to 82 atoms): 28 to 71 s each on 16 vCPUs (AMD EPYC, Intel Xeon)."]}